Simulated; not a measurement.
{"formula": "Nb2CrCo3", "space_group": "R-3m", "property": "plasma frequency and Fermi velocity", "method": {"name": "r²SCAN", "program": "The DFT code and BoltzTraP2 26.3.1", "known_error": "In our tests on 28 metals, its plasma frequencies missed the measured ones by 13% in the median and were mostly too high, most of all in the magnets Fe and FeSn, at 1.7 and 2.6 times the measured."}, "notes": ["BoltzTraP2 interpolated the bands from 2660 irreducible k-points. The sums over the Fermi surface are at 300 K, without spin–orbit coupling. The plasma frequency is Drude's, unscreened. All electrons are taken to have one mean free path λ, which isn't calculated. Correlations that make electrons heavier are left out.", "These are the figures of the magnetic order that is given, and can change much with that order.", "The remaining notes are on the crystal's structure and ground state.", "r²SCAN puts the magnetic metals Cr, Fe and Co too low in energy beside many of their compounds, so one that has been made can seem unstable, most of all where that element is among its competing phases.", "r²SCAN can give a metal moments that are too large, or that the real one lacks, and can choose the wrong order."], "caution": "The crystal's structure or ground state is in some doubt; see the notes after the results.", "values": {"plasma_frequency_eV": 1.8, "rms_fermi_velocity_1e5_m_per_s": 1.37, "resistivity_times_mean_free_path_1e-16_ohm_m2": 22.7, "lowest_plasma_frequency_eV": 1.74, "highest_plasma_frequency_eV": 1.84, "resistivity_times_mean_free_path_along_best_axis_1e-16_ohm_m2": 21.6, "resistivity_times_mean_free_path_along_worst_axis_1e-16_ohm_m2": 25.2}, "structure": {"cell": {"a": 4.841, "c": 11.67}, "sites": [["Nb", "6c", 0, 0, 0.3733], ["Cr", "3a", 0, 0, 0], ["Co", "9d", 0.5, 0, 0.5]], "relaxed_in": "r²SCAN", "starting_structure": "a calculated one from the Alexandria database"}, "ground_state": {"method": "r²SCAN", "program": "dft", "energy_above_hull_meV_per_atom": 83, "magnetic_order": "antiferromagnetic", "kind_of_order_is_decided_in_this_method": false}, "notes_on_the_results": {"notes": ["The plasma frequency is 1.84 eV in the ab plane and 1.74 along c, with a root mean square of 1.80. On their own k-mesh, these sums have 0.87 states per eV and atom at the Fermi level.", "The resistivity times λ is 21.6 × 10⁻¹⁶ Ω m² in the ab plane and 25.2 along c, with a harmonic mean of 22.7.", "The remaining notes are on the crystal's structure and ground state.", "The magnetic order is undecided, since the lowest states are too close to rank with confidence.", "In its magnetic order, a distortion strains the crystal by up to 1.8% and shifts atoms by up to 0.04 Å, which is averaged out in the structure that is given."]}, "run_times": {"this_property": ["r²SCAN single point with band energies, 14 runs (12 atoms, 500 k-points, spin-polarised): from 47 s (bands at 141 k-points) to 89 s (bands at 443 k-points) on 16 vCPUs, summing to 16 min.", "BoltzTraP2, band interpolation and Boltzmann transport, 4 runs (12 atoms, 20 bands): from 6 s (141 irreducible k-points) to 29 s (2,660 irreducible k-points) on 4 vCPUs (AMD EPYC), summing to 51 s.", "Together these used 4.4 vCPU-hours."]}}